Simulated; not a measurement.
{"formula": "C24H24Cl6Cu2N4O8", "space_group": "P-1", "property": "surface energy and band edges", "of": {"face": "(0 1 -1)", "termination": "Cl, with HCl at 0.29 Å, Cl at 0.68 Å, half a plane of C2H2 at 0.87 Å, CH2 at 1.16 Å and H at 1.92 Å beneath it as cut"}, "method": {"name": "r²SCAN+rVV10 on a slab, with HSE06 for the band edges that are marked so", "program": "dft", "known_error": "Magnets with a gap are untested, and on ten faces of other crystals ionisation energies were on average 0.8 eV too low in r²SCAN and 0.4 eV off in HSE06, and up to 1.7 and 1.1 too low."}, "notes": ["The slab was started in the crystal's magnetic order, and no other was tried at the face.", "Layers, chains or molecules can stay where the learned potential left them, with forces under the limit, so the outer atoms' moves are unsure.", "The moments are sizes, for each element's outermost atoms, however deep those lie. Each is within a sphere whose radius is about 0.4 of its atom's shortest bond, so a change in that bond at the face changes the value by that alone.", "The cut isn't flat, but goes round some atoms.", "The cut breaks no bond between nearest neighbours.", "The slab's atoms weren't shaken in DFT, so any distortion that orders the orbitals at the face may have been missed. In our tests with a U on six faces whose ions have a choice of orbitals, shaking lowered two surface energies, by 12 and 23%.", "The slab is bare and stoichiometric. A learned potential (PET-OMat) chose its cut and starting positions, from which r²SCAN+rVV10 relaxed it, with its middle held. A reconstruction may have been missed.", "The remaining notes are on the crystal's structure and ground state.", "Without a U, the gap in r²SCAN+rVV10 of a compound with moments on an open d shell can be several times too narrow.", "r²SCAN+rVV10 can choose the wrong magnetic order, or give one to a crystal that really has none."], "values": {"surface_energy_J_per_m2": 0.13, "ionisation_energy_eV": 5.46, "electron_affinity_eV": 4.03, "ionisation_energy_hse06_eV": 6.95, "electron_affinity_hse06_eV": 3.13, "gap_at_face_eV": 1.43, "tensile_surface_stress_averaged_over_directions_N_per_m": 0.0, "outer_atoms_move_out_from_slab_middle_A": {"Cl": 0.06}, "moment_within_spheres_of_topmost_atoms_μB": {"Cu": 0.67}, "their_moment_within_spheres_in_the_crystal_μB": {"Cu": 0.67}}, "structure": {"cell": {"a": 7.467, "b": 7.776, "c": 13.638, "alpha": 103.65, "beta": 103.55, "gamma": 89.07}, "sites": [["N", "2i", 0.1182, 0.2871, 0.2108], ["N", "2i", 0.1284, 0.2898, 0.3098], ["H", "2i", -0.0033, 0.7503, 0.5793], ["H", "2i", 0.0358, 0.7703, 0.9383], ["H", "2i", 0.0829, 0.3823, 0.6714], ["H", "2i", 0.0987, 0.9294, 0.437], ["H", "2i", 0.1853, 0.053, 0.025], ["H", "2i", 0.211, 1.0183, 0.5705], ["H", "2i", 0.2716, 0.2576, 0.7163], ["H", "2i", 0.2666, 0.4808, 0.7809], ["H", "2i", 0.2939, 0.8775, 0.7077], ["H", "2i", 0.2619, 0.575, 0.2238], ["H", "2i", 0.317, 0.0437, 0.4727], ["H", "2i", 0.4499, 0.1894, 0.1647], ["Cu", "2i", 0.3748, 0.4165, 0.4234], ["C", "2i", 0.0164, 0.7648, 0.6622], ["C", "2i", 0.0342, 0.778, 0.8597], ["C", "2i", 0.1788, 0.8344, 0.7332], ["C", "2i", 0.1886, 0.8469, 0.8375], ["C", "2i", 0.231, 0.3886, 0.705], ["C", "2i", 0.2302, 0.9535, 0.4938], ["C", "2i", 0.2519, 0.6753, 0.1793], ["C", "2i", 0.3235, 0.0287, 0.0144], ["C", "2i", 0.3271, 0.7839, 0.4968], ["C", "2i", 0.3351, 0.4364, 0.6325], ["C", "2i", 0.3487, 0.9244, 0.9203], ["C", "2i", 0.4727, 0.1044, 0.0936], ["O", "2i", 0.2585, 0.6467, 0.4288], ["O", "2i", 0.2656, 0.3806, 0.5364], ["O", "2i", 0.473, 0.7912, 0.5678], ["O", "2i", 0.4853, 0.5264, 0.6719], ["Cl", "2i", 0.0146, 0.7021, 0.1263], ["Cl", "2i", 0.3666, 0.5982, 0.078], ["Cl", "2i", 0.3555, 0.8763, 0.2628]], "relaxed_in": "r²SCAN+rVV10", "starting_structure": "a measured one from the Crystallography Open Database", "slab": {"atoms": 204, "thickness_A": 22.0, "surface_cell": {"a": 7.47, "b": 14.36, "gamma": 107.8}}}, "ground_state": {"method": "r²SCAN+rVV10", "program": "dft", "energy_above_hull_meV_per_atom": 301, "magnetic_order": "antiferromagnetic"}, "notes_on_the_results": {"notes": ["The remaining notes are on the crystal's structure and ground state.", "Its volume ends 6% smaller than in the measured structure from which it began. The calculation leaves out thermal and zero-point expansion."]}, "run_times": {"this_property": ["The learned potential PET-OMat, first guess at the structure, which DFT may not use (68 atoms): 28 s on 4 vCPUs (Intel Xeon).", "The learned potential PET-OMat, screening and relaxations of candidate slabs, 5 runs: from 10 s (at most 96 atoms) to 21 min (at most 200 atoms, 9 faces) on 16 vCPUs (AMD EPYC), summing to 38 min.", "r²SCAN+rVV10 relaxation in a fixed cell, 8 runs (spin-polarised, cell with vacuum): from 2.1 min (68 atoms, 9 k-points, 9 steps) to 12 min (204 atoms, 6 k-points, 19 steps) on 16 vCPUs (AMD EPYC), summing to 50 min.", "r²SCAN+rVV10 single point, 18 runs (spin-polarised): from 21 s (68 atoms, 4 k-points, cell with vacuum) to 3.7 min (204 atoms, 6 k-points, cell with vacuum) on 16 vCPUs, summing to 26 min.", "r²SCAN+rVV10 single point with band energies, 5 runs (spin-polarised): from 28 s (68 atoms, 12 k-points, bands at 1 k-point) to 15 min (204 atoms, 6 k-points, bands at 17 k-points, cell with vacuum) on 16 vCPUs, summing to 32 min.", "HSE06 single point with band energies (68 atoms, 12 k-points, bands at 1 k-point, spin-polarised): 83 s on 32 vCPUs (AMD EPYC).", "HSE06 single point, 4 runs (spin-polarised, cell with vacuum): from 1.9 min (68 atoms, 4 k-points) to 3.0 min (136 atoms, 2 k-points) on 16 vCPUs, summing to 10 min.", "Together these used 43 vCPU-hours.", "These runs were for 4 cuts of its faces together."]}}